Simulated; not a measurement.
{"formula": "Zn3Ga", "space_group": "I4/mmm", "property": "Bader charges", "method": {"name": "r²SCAN, with Bader's analysis of the density", "program": "our DFT code", "known_error": "In our tests on over 100 crystals, our DFT code's and VASP's mean charges of an element differed by 0.01 e in the median, and by about 0.3 e at most, in perchlorates, where our DFT code's match a calculation with all the electrons."}, "notes": ["A Bader charge is not an oxidation state: in a salt it's usually smaller, and in an alloy it also counts how the atoms share the space.", "Our own script averages the atoms' charges, and gives any maximum of the density on a bond between two like atoms of a non-metal or metalloid to those atoms.", "Electrons between the atoms, as in an electride, count as an atom's unless the density has a maximum there."], "values": {"mean_charges_e": {"Zn": 0.04, "Ga": -0.12}, "mean_basin_volumes_Å3": {"Zn": 14.6, "Ga": 16.6}}, "structure": {"cell": {"a": 3.913, "c": 7.872}, "sites": [["Zn", "2a", 0, 0, 0], ["Zn", "4d", 0, 0.5, 0.25], ["Ga", "2b", 0, 0, 0.5]], "relaxed_in": "r²SCAN", "starting_structure": "a calculated one from the Alexandria database"}, "ground_state": {"method": "r²SCAN", "program": "our DFT code", "energy_above_hull_meV_per_atom": 65, "magnetic_order": "none"}, "run_times": {"this_property": ["Our DFT code, r²SCAN single point with Bader charges (4 atoms, 3,456 k-points): 23 s on 4 vCPUs (Intel Xeon)."]}}